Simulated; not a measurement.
{"property": "capture of carriers at a defect's level", "host": "rutile GeO₂", "formula": "GeO2", "space_group": "P4_2/mnm", "defect": "N on a site of O", "symbol": "N_O", "level": "(+4/+3)", "method": "Every value is calculated by DFT, and not measured, in our plane-wave PAW DFT code. Each is under its method's name: the screened hybrid HSE06; DD-r²SCAN, which is r²SCAN with a share of 1/ε∞ = 0.249 of unscreened exact exchange; the middle-range hybrid HISS; or plain r²SCAN, whose gap is too narrow. The cell has 144 sites, on r²SCAN's lattice, with one mean-value k-point and smooth cutoffs centred on 510 eV (HSE06 and HISS) and 540 eV (DD-r²SCAN and r²SCAN). Each charge's start came from a search of many sites, shapes and spins in r²SCAN and HSE06, on an earlier build. HSE06 relaxed those starts. To find two states that a downhill path joins, one charge's structure is then given the other charge and relaxed. Each method relaxed both states at those spins, and followed each along the line through the minima, with closed shells kept unpolarised. Lower electronic states were searched for at both minima's structures, and not at the other points. The points take a looser SCF tolerance than the default, which moved a test's energy by under 0.2 meV. Where the carrier leaves its orbital on the defect, the difference of the two curves is extended as a straight line. Levels have Kumagai and Oba's correction (Phys. Rev. B 89, 195205), and count from that method's own band edges. The ions beyond the cell are added, as a second vibration that a point charge displaces, to the relaxation energies, Huang–Rhys factors, light, barriers and cross-sections. Cross-sections follow Alkauskas, Yan and Van de Walle (Phys. Rev. B 90, 075202), on each method's anharmonic curves. All take HSE06's electron–phonon coupling with the bands within 26 meV of the edge, uncorrected for the cell's charge, and a point charge's Sommerfeld factor at HSE06's harmonic mean mass. That analysis is by our own code. There is no spin–orbit coupling, dispersion term, vibrational entropy or narrowing of the gap by vibrations.", "lab_check": {"result": "This kind missed most of the marks that were set before it was compared with measurements. Only its levels passed. The figures are HSE06's, mostly for Si, Ge and GaN, and no gate oxide or silicon nitride was checked.", "levels": "Passed in HSE06 and DD-r²SCAN, and missed in the other two. 55 of 57 were found, and missed by 0.13 eV on average (10% of the gap), and by up to 0.67. DD-r²SCAN's missed by 0.13, HISS's by 0.18 and r²SCAN's by 0.28. Differences within a host missed by 0.14 eV, which is 90% of their mean size, though those over 0.2 eV had the right sign in 93% of pairs. The only three in oxides (Ga₂O₃ and ZnO) were all about 0.4 eV too shallow (34 to 71% of their depth). HSE06's gaps of GaN and AlN are 8% too narrow, and the other hybrids' 5 to 16% too wide. Oxides' gaps may be further off.", "relaxation_energies": "Missed. 20 were too large by 0.17 eV on average (53% of the measured mean), as an offset and not a factor, and the other hybrids' were larger still. In GaN about 0.07 eV of that comes from how the measured ones are defined. Changes within a host were good to 28%, and those over 0.1 eV had the right sign in 96% of pairs. Ten phonon energies were 37% too low, largely as they leave out the ions beyond the cell.", "light": "Missed. All 16 energies were too low, by 0.45 eV on average (17%; DD-r²SCAN's missed by 12% and HISS's by 11%) and by up to 1.3 in ZnO, though changes over 0.2 eV within a host all had the right sign. Ten widths in GaN were within 11% on average, but their order was unreliable.", "cross_sections": "Missed badly. 30 of 44 got a value. The 16 that release under three times their relaxation energy were off by a median factor of 10, and by up to 10⁵. The other 14 were off by a median factor of about 6,000, and by up to 10¹⁰ or more, nearly all too low, as were all 7 at attractive centres.", "barriers": "Missed. The cross-sections' own had a value for only 11, which missed by 0.02 eV on average, or as much as their size. Of the 16 classical barriers on the curves, 8 were under 0.1 eV, and the rest were 0.12 to 2.3 eV. So a high barrier or a small cross-section here doesn't show that the real capture is slow."}, "known_error": "A random sample, of 69 levels of 25 defects, was repeated in HSE06 in a cell about twice as large, at one k-point. In gaps over 2 eV the levels moved by 0.3% of the gap on average, the relaxation energies by 1.5% of their mean and the barriers by 5% of theirs. In narrower gaps those were 1.3%, 7% and 27%, the last mostly in a few cases. Cross-sections typically moved under twofold, but at worst by over 10⁵ (in Ge). By the later, fuller set of those repeats, about one in nine distances between the minima, and one in seven Huang–Rhys factors, moved by 10% or more. Searching 26 crossings in all coordinates changed their barriers by about 20% of their mean, and lowered 5 by over 0.1 eV. In a small cell, VASP's HSE06 repeated 172 sums of the two relaxation energies to 0.3% of their mean in the wider gaps, and to 0.5% in the narrower. In one more it ended in another electronic state, and was 55% higher. A barrier that rests on an extended curve is rough. Searching 61 defects again, with three times the random moves, found a lower state at 7 of their 183 stable charges (4%).", "definitions": "Q is the mass-weighted distance along the straight line from the higher charge's minimum (x = 0) to the lower's (x = 1). A charge's relaxation energy is its energy at the other's structure above its own minimum. Its phonon energy is from the cell's curvature along Q about that minimum, and its Huang–Rhys factor counts the phonons in its relaxation. A barrier on the curves is the least classical energy at which the two states meet, with the carrier at its band's edge. Tunnelling or a crossing off the line can make a real activation energy far lower, and a repulsive centre's field adds to it. Marcus's is (released − λ)²/4λ, for the mean relaxation energy λ, where the two are within twofold. A capture is inverted if it releases more than the final charge's relaxation energy. Light's energies are vertical ones, between the level and that band's edge. They're given where they lie in the gap and both charges keep the carrier on the defect, and don't show that it glows. A width is at half height, for a Gaussian. It takes one vibration along the line for all those in the cell, and so is narrower than they would give wherever soft and stiff ones both take part. A cross-section is for direct capture by many phonons alone, into one final structure, and is the coefficient over √(3kT/m), with the density-of-states mass. It leaves out capture through excited or hydrogen-like states, other vibrations, Auger capture and light, so a real one can be far larger. The carrier is taken to be in its band, though many oxides trap holes by themselves. A host's atom between the sites, with an empty site beside it, has sometimes just swung aside by about 1 Å, with its bonds whole. A small v is a vacancy.", "notes_with_values_in_HSE06_unless_they_name_another_method": ["Some of these results are doubtful; see the notes after them."], "band_gap_eV": {"HSE06": 3.77, "DD-r²SCAN": 5.0, "HISS": 5.04, "r²SCAN": 2.5}, "level_above_valence_band_eV": {"HSE06": 0.58, "DD-r²SCAN": 1.26, "HISS": 1.27, "r²SCAN": -0.32}, "distance_between_the_minima_u½Å": {"HSE06": 2.42, "DD-r²SCAN": 2.54, "HISS": 2.49, "r²SCAN": 2.41}, "longest_move_of_an_atom_Å": {"HSE06": 0.22, "DD-r²SCAN": 0.23, "HISS": 0.22, "r²SCAN": 0.22}, "part_of_each_relaxation_energy_from_ions_beyond_the_cell_eV": 0.32, "states": [{"charge": 4, "net_spin_μB": 1, "structure_in_HSE06": "One N lies between the sites, with 2 O at 1.34 to 1.36 Å and 1 Ge at 2.18 Å. A 3-fold site of O is empty, 1.70 Å from the N.", "relaxation_is_a_rough_one_from_an_extended_curve_in": "r²SCAN", "relaxation_energy_eV": {"HSE06": 1.52, "DD-r²SCAN": 1.64, "HISS": 1.69, "r²SCAN": 1.42}, "phonon_energy_meV": {"HSE06": 41, "DD-r²SCAN": 39, "HISS": 40, "r²SCAN": 39}, "Huang_Rhys_factor": {"HSE06": 33.0, "DD-r²SCAN": 37.0, "HISS": 37.0, "r²SCAN": 32.0}}, {"charge": 3, "net_spin_μB": 0, "structure_in_HSE06": "One N lies between the sites, with 2 O at 1.43 to 1.44 Å and 1 Ge at 1.92 Å. A 3-fold site of O is empty, 1.54 Å from the N.", "relaxation_energy_eV": {"HSE06": 1.79, "DD-r²SCAN": 1.98, "HISS": 2.0, "r²SCAN": 1.7}, "phonon_energy_meV": {"HSE06": 49, "DD-r²SCAN": 51, "HISS": 52, "r²SCAN": 48}, "Huang_Rhys_factor": {"HSE06": 33.0, "DD-r²SCAN": 36.0, "HISS": 36.0, "r²SCAN": 32.0}}], "electron_capture": {"reaction": "N_O(+4) + e⁻ → N_O(+3)", "centre": "attractive", "energy_released_eV": {"HSE06": 3.19, "DD-r²SCAN": 3.74, "HISS": 3.77, "r²SCAN": 2.83}, "barrier_rests_on_an_extended_curve_in": "HSE06, DD-r²SCAN and r²SCAN", "Marcus's_barrier_eV": {"HSE06": 0.35, "DD-r²SCAN": 0.51, "HISS": 0.5, "r²SCAN": 0.26}, "emitted_light_eV": {"HSE06": 1.4, "DD-r²SCAN": 1.76, "HISS": 1.77, "r²SCAN": 1.13}, "its_width_at_0_K_eV": {"HSE06": 0.72, "DD-r²SCAN": 0.75, "HISS": 0.76, "r²SCAN": 0.69}, "doubts_on_the_cross_section": "With the coupling at N_O(+4) instead, HSE06 gives 2.3e-16 cm². An attractive centre often captures much faster through its hydrogen-like states.", "direct_multiphonon_cross_section_at_300_K_cm²": {"HSE06": 2.2e-17, "DD-r²SCAN": 1.1e-18, "HISS": 1.4e-18, "r²SCAN": 2.1e-16}, "its_range_among_the_hybrids_in_decades": 1.3, "in_HSE06": {"coupling_eV_per_u½Å": 0.013, "coupling_taken_at": "N_O(+3)", "Sommerfeld_factor_at_300_K": 26.0, "coefficient_at_300_K_cm³_per_s": 4.9e-10, "cross_section_cm²": {"150 K": 1.1e-17, "450 K": 5.4e-17}, "its_activation_energy_near_300_K_eV": 0.05}}, "hole_capture": {"reaction": "N_O(+3) + h⁺ → N_O(+4)", "centre": "repulsive", "energy_released_eV": {"HSE06": 0.58, "DD-r²SCAN": 1.26, "HISS": 1.27, "r²SCAN": -0.32}, "barrier_on_the_curves_eV": {"DD-r²SCAN": 0.03, "HISS": 0.03}, "Marcus's_barrier_eV": {"HSE06": 0.17, "DD-r²SCAN": 0.04, "HISS": 0.04, "r²SCAN": 0.57}, "absorbed_light_that_frees_the_carrier_eV": {"HSE06": 2.38, "DD-r²SCAN": 3.24, "HISS": 3.27, "r²SCAN": 1.37}, "doubts_on_the_cross_section": "A point charge overstates the repulsion of so heavy or weakly screened a carrier.", "direct_multiphonon_cross_section_at_300_K_cm²": {"HSE06": 2.5e-24, "DD-r²SCAN": 4.2e-22, "HISS": 3.7e-22, "r²SCAN": "under 1e-24"}, "its_range_among_the_hybrids_in_decades": 2.2, "in_HSE06": {"coupling_eV_per_u½Å": 0.025, "coupling_taken_at": "N_O(+4)", "Sommerfeld_factor_at_300_K": 1.6e-07, "coefficient_at_300_K_cm³_per_s": 2.6e-17, "cross_section_cm²": {"150 K": "under 1e-24", "450 K": 7.9e-23}, "its_activation_energy_near_300_K_eV": 0.24}}, "agreement_between_methods": {"the_level_lies": {"in the gap's lower half": "HSE06, DD-r²SCAN and HISS", "outside the gap": "r²SCAN"}, "the_lower_barrier_on_the_curves_is": {"the hole's": "HSE06, DD-r²SCAN and HISS", "the electron's": "r²SCAN"}, "the_electron's_capture_is": {"inverted": "HSE06, DD-r²SCAN, HISS and r²SCAN"}, "the_hole's_capture_is": {"not inverted": "HSE06, DD-r²SCAN, HISS and r²SCAN"}, "range_of_λ_among_the_hybrids_as_percent_of_its_mean": 10}, "atoms_in_HSE06": {"orbital_that_takes_the_carrier": "By Löwdin's projections at x = 0.5 and one k-point, which can make like atoms differ, it has 48% on N1 (mostly p), 19% on O1 (mostly p), 6% on O5 (mostly p) and 6% on O2 (mostly p), and 1% on the half of the atoms that is furthest from the defect.", "bonds_and_near_distances_that_change_most_Å_from_+4_to_+3": ["Ge3–N1 2.184 → 1.923", "Ge4–O1 2.065 → 1.916", "O1–N1 1.338 → 1.442", "Ge5–O6 2.107 → 2.006", "O2–N1 1.357 → 1.431", "Ge3–O6 1.801 → 1.874"], "columns": "atom | place at x = 0, in Å from the defect's middle | move to x = 1, in Å | moments at x = 0 and 1, in μB | Bader charges likewise", "nearest_atoms": ["N1 | 0.77 0.18 0.30 | -0.15 -0.15 0.00 | 0.53 0.00 | 0.20 -0.19", "O1 | 1.51 -0.50 1.19 | -0.04 -0.06 0.13 | 0.20 0.00 | -0.80 -0.90", "O2 | 1.58 1.18 -0.12 | -0.10 -0.11 -0.03 | 0.07 0.00 | -0.82 -0.86", "Ge1 | -1.76 0.77 -1.90 | 0.00 0.00 0.00 | 0.00 0.00 | 2.58 2.58", "Ge2 | -1.77 0.78 1.29 | 0.11 -0.03 -0.02 | 0.01 0.00 | 2.59 2.59", "Ge3 | 0.64 -1.85 -0.48 | 0.02 0.12 0.01 | 0.02 0.00 | 2.55 2.54", "O3 | -2.35 1.38 -0.30 | 0.03 -0.02 0.01 | 0.00 0.00 | -1.28 -1.28", "O4 | -0.39 2.07 1.18 | -0.01 0.06 0.03 | 0.04 0.00 | -1.28 -1.30", "O5 | 1.46 -0.78 -1.79 | 0.06 -0.01 -0.10 | 0.05 0.00 | -1.28 -1.32", "O6 | -0.25 -2.21 1.04 | -0.01 -0.07 0.03 | 0.00 0.00 | -1.27 -1.30", "Ge4 | 0.50 -1.57 2.64 | 0.02 0.00 -0.01 | 0.01 0.00 | 2.63 2.65", "Ge5 | -1.67 -3.77 1.12 | 0.04 0.03 0.00 | 0.00 0.00 | 2.63 2.63"]}, "curves_in_HSE06": {"columns": "x | Q in u½Å | the cell's energy in eV above its own minimum, of N_O(+4) | of N_O(+3). Brackets mark a point that the curve leaves out, as one charge's electrons are changing their state there or before it, and a dash one that wasn't obtained.", "points": ["-1.59 | -3.84 | 2.587 | –", "-1.14 | -2.77 | 1.387 | (4.705)", "-0.73 | -1.78 | 0.589 | (3.643)", "-0.34 | -0.83 | 0.134 | 2.481", "0.00 | 0.00 | 0.000 | 1.470", "0.25 | 0.61 | 0.074 | 0.862", "0.50 | 1.21 | 0.298 | 0.398", "0.75 | 1.82 | 0.676 | 0.103", "1.00 | 2.42 | 1.199 | 0.000", "1.29 | 3.14 | (1.700) | 0.153", "1.58 | 3.82 | – | 0.614", "1.86 | 4.51 | – | 1.413", "2.15 | 5.21 | – | 2.613"]}, "host_crystal": {"primitive_cell_Å": ["0.0000 0.0000 2.8701", "4.4116 0.0000 0.0000", "0.0000 4.4116 0.0000"], "supercell_matrix": [[3, 0, 2], [-3, 2, 0], [-3, 0, 2]], "nearest_image_Å": 12.3, "means_over_directions_in_r²SCAN": {"optical_permittivity": 4.02, "static_permittivity": 13.1, "mean_longitudinal_optical_phonon_meV": 91}, "masses_of_one_band_and_valley_in_HSE06": {"electron": {"density_of_states": 0.27, "harmonic_mean": 0.27}, "hole": {"density_of_states": 1.3, "harmonic_mean": 1.3}}}, "notes_on_the_results": {"notes_with_values_in_HSE06_unless_they_name_another_method": ["In N_O(+4), N has left its site.", "The search for starts, in HSE06 or r²SCAN, met a state well under its own lowest N_O(+4), at this charge or another, in which the host had rearranged further or another defect had formed. That state wasn't taken as a start.", "This N_O(+3) lies 0.10 eV above the lowest that was found at that charge, and so is metastable. The level between the two charges' lowest states is at 0.48 eV from the valence band's edge.", "In N_O(+3), N has left its site.", "N_O(+3) is never the lowest charge (a negative U), by at least 0.07 eV: +4 and 0 are equal at 0.41 eV from the valence band's edge.", "The search for starts, in HSE06 or r²SCAN, met a state well under its own lowest N_O(+3), at this charge or another, in which the host had rearranged further or another defect had formed. That state wasn't taken as a start.", "In r²SCAN the level lies outside the gap, so one of the two charges would give up its carrier to a band."]}, "run_times": ["HSE06 relaxation and search for lower electronic states in our DFT code, 4 runs (144 atoms): 18 to 20 s each on one H100.", "HSE06 in our DFT code: both charges' relaxations, the points of both curves, and the searches for lower electronic states (144 atoms): 129 s on one H100.", "HSE06 relaxation of the perfect supercell, and band edges in the primitive cell, in our DFT code (144 atoms): 15 s on one H100.", "HSE06 electron–phonon couplings with the band edges in our DFT code (144 atoms): 107 s on one H100.", "DD-r²SCAN in our DFT code: both charges' relaxations, the points of both curves, and the searches for lower electronic states (144 atoms): 165 s on one H100.", "DD-r²SCAN relaxation of the perfect supercell, and band edges in the primitive cell, in our DFT code (144 atoms): 16 s on one H100.", "HISS in our DFT code: both charges' relaxations, the points of both curves, and the searches for lower electronic states (144 atoms): 180 s on one H100.", "HISS relaxation of the perfect supercell, and band edges in the primitive cell, in our DFT code (144 atoms): 26 s on one H100.", "r²SCAN in our DFT code: both charges' relaxations, the points of both curves, and the searches for lower electronic states (144 atoms): 692 s on 32 vCPUs (AMD EPYC 9755).", "r²SCAN relaxation of the perfect supercell, and band edges in the primitive cell, in our DFT code (144 atoms): 33 s on 32 vCPUs (Intel Xeon)."]}